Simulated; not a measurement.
{"formula": "Hg3Se2Br2", "space_group": "C2/m", "property": "the gap and the moments in a hybrid functional", "method": {"name": "a hybrid functional, starting from the crystal as relaxed in r²SCAN+rVV10", "program": "dft", "settings": {"hybrid": "B3LYP"}, "run_in": "B3LYP", "as_run": ["The DFT code calculated the crystal as relaxed in r²SCAN+rVV10, with no atom moved, in B3LYP, which has 20% exact exchange at every range, with parameters fitted to molecules."], "in_general": "Bands and any moments are made self-consistent in the hybrid from the ground state's magnetic order, with atoms held and without spin–orbit coupling. The less a crystal screens, the more exact exchange it needs. In our tests against 125 nonmagnetic solids' measured gaps, HSE06 was mostly nearer where PBE0 gave under 5 eV, which averaged 0.5 too wide. PBE0 was nearer above. Beyond 6.5 eV both fell short. The DFT code gives the levels and the moments, and our own scripts find the band edges among them."}, "notes": ["The DFT code calculated the crystal as relaxed in r²SCAN+rVV10, with no atom moved, in B3LYP, which has 20% exact exchange at every range, with parameters fitted to molecules."], "values": {"band_gap_by_B3LYP_in_eV": 2.6}, "structure": {"cell": {"a": 17.515, "b": 9.339, "c": 9.889, "beta": 90.53}, "sites": [["Hg", "4e", 0.25, 0.25, 0], ["Hg", "4g", 0, 0.2382, 0], ["Hg", "4i", 0.2262, 0, 0.2842], ["Hg", "4i", 0.4723, 0, 0.7263], ["Hg", "8j", 0.1231, 0.224, 0.7044], ["Se", "8j", 0.0202, 0.232, 0.2535], ["Se", "8j", 0.2334, 0.268, 0.2538], ["Br", "4i", 0.1173, 0, 0.5057], ["Br", "4i", 0.1272, 0, 0.9764], ["Br", "4i", 0.3762, 0, 0.4718], ["Br", "4i", 0.3768, 0, 0.0259]], "relaxed_in": "r²SCAN+rVV10", "starting_structure": "a measured one from the Crystallography Open Database"}, "notes_on_the_results": {"notes": ["Band gap (B3LYP): 2.60 eV, indirect, from the zone-boundary point k = (1, 0, 0) to Γ. The least direct gap is 2.71 eV, at Γ. r²SCAN+rVV10's own gap is 1.75 eV, and its least direct gap is 1.85 eV. Here k is in the reciprocal axes of the conventional cell."]}, "run_times": {"this_calculation": ["B3LYP single point with band energies (28 atoms, 15 k-points, bands at 5 k-points): 2.3 min on 32 vCPUs (AMD EPYC)."]}}